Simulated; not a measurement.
{"formula": "HfNbO4", "space_group": "P2_1/c", "property": "vacancy", "of": {"defect": "O vacancy", "charge": 0}, "method": {"name": "r²SCAN supercell, relaxed in a fixed cell", "program": "dft", "known_error": "In 25 pure metals the vacancy's energy was 0.3 eV from the measured one on average and up to 1.1 eV off, and O's in twelve oxides 0.8 eV and up to 1.9; no alloy or metallic compound was checked, and of magnetic compounds only two oxides, whose O vacancies were 0.3 and 0.9 eV too high."}, "notes": ["An element's sites are numbered in the order in which the structure lists them.", "The values leave out spin–orbit coupling.", "The remaining notes are on the crystal's structure and ground state.", "Without a U, r²SCAN can turn an insulating oxide or halide with moments into a metal.", "r²SCAN can give a metal moments that are too large, or that the real one lacks, and can choose the wrong order."], "values": {"formation_energy_with_its_atom_put_in_its_element_eV": null, "element_as": null, "change_of_net_moment_muB": null}, "structure": {"cell": {"a": 5.768, "b": 4.784, "c": 5.791, "beta": 112.54}, "sites": [["Hf", "2a", 0, 0, 0], ["Nb", "2d", 0.5, 0, 0.5], ["O", "4e", 0.1505, 0.1946, 0.346], ["O", "4e", 0.3512, 0.7058, 0.6484]], "relaxed_in": "r²SCAN", "starting_structure": "a calculated one from the Alexandria database"}, "ground_state": {"method": "r²SCAN", "program": "dft", "energy_above_hull_meV_per_atom": 88, "magnetic_order": "antiferromagnetic"}, "notes_on_the_results": {"notes": ["Its energy isn't settled. It changes the moments of atoms over 5.0 Å away by up to 0.5 μB, so the supercell has left the crystal's magnetic state. In a supercell of 96 atoms that repeats every 11.2 Å, the calculation gave 5.71 eV for the vacancy on O2, against O₂ molecules. The vacancy is set against the supercell relaxed without it, which lies 0.08 eV under the undistorted crystal. The cell's net moment changed by 4.35 μB. A lone vacancy's energy in this crystal may be very different, so nothing here counts as a value. A learned potential (PET-OMat) gave DFT its first guess."]}, "run_times": {"this_property": ["The learned potential PET-OMat, relaxations of a supercell with a vacancy (95 atoms, 2 defect positions): 65 s on 16 vCPUs (AMD EPYC).", "r²SCAN relaxation in a fixed cell, 5 runs (16 k-points, spin-polarised): from 5.9 min (96 atoms, 9 steps) to 18 min (95 atoms, 20 steps) on 16 vCPUs, summing to 50 min.", "r²SCAN single point, 4 runs (spin-polarised): from 29 s (24 atoms, 64 k-points) to 4.7 min (95 atoms, 16 k-points) on 16 vCPUs (AMD EPYC), summing to 9.5 min.", "r²SCAN single point, 3 runs (135 k-points, spin-polarised): from 11 min (96 atoms) to 26 min (95 atoms) on 32 vCPUs, summing to 49 min.", "Together these used 42 vCPU-hours.", "Its runs, timed or not, include those on the perfect crystal, but not any shared ones behind its element's energy."]}}